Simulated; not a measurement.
{"material": "Pb(111) on LaScO₃(001) (orthorhombic perovskite structure)", "family": "metal films on oxides and halides", "design": {"metal": "Pb(111)", "substrate": "LaScO3(001)"}, "interface": "Pb(111) on LaScO₃(001) (orthorhombic perovskite structure)", "metal_structure": "fcc", "model": "A clean film on a clean face, at 0 K. It is strained to a common cell with at least six of its atoms to a layer, and never to a smaller one or a multiple of that, even where the two lattices match, so it usually meets the face at many different sites. The work of adhesion is the work to part them, or twice the metal's surface energy if that is less. The contact angle follows from it by the Young–Dupré equation.", "method": "r²SCAN+rVV10 with PAW at 450 eV, in the DFT code. The learned potential PET-MAD searched for the face's reconstruction and the film's placing, and DFT relaxed the lowest that it found, with the ceramic's lower half held and the film's outer layers rigid. There is no dipole correction. Each material's crystal and surface energy, and an insulator's band edges, were calculated once beforehand, and aren't among this design's timed runs.", "check_against_measurements": {"summary": "The work of adhesion was compared with published wetting, mostly read at second hand (Harding 1970, Ogino 1973, Li 1992, Gladkikh 2015, and others). Nearly all is of liquid drops, whose works were divided by 0.78, the median ratio of the liquids' measured tensions to the calculated surface energies. On 46 pairs, changes were 0.73 J/m² off, against 0.84 for predicting none, but changes of substrate alone were no better than predicting none, and Fe, Co and Ni on silica came out about 1 J/m² too low. So the least change is supported only for a change of metal. A single contact angle, fitted to all pairs, does better, at 0.60. Pairs that reacted in the laboratory were left out, though some are allowed here, such as Ti on MgO. The angle was not scored, and the height and the barrier are unchecked. Three pairs that were found later, on Y₂O₃ and BaTiO₃, were missed by 0.4 to 0.6 J/m², and leave those figures nearly as they are. Only 16 of the listed crystals were compared, so the rest are unchecked, as are films of Sb, Bi and compounds.", "properties": {"work of adhesion": {"bar": "missed, with an error in a change of 0.73 J/m² where at most 0.45 was allowed, and 73% of signs right where 80% were needed", "least_change_taken_as_resolved": "0.8 J/m²"}}, "failed": {"a work of adhesion's change between two substrates": "an error in a change of 0.68 J/m², against a bar of 0.45 and 0.60 for predicting no change"}}, "known_limit": "The work to part is the strained film's, while the metal's surface energy is the unstrained one. The contact angle, the cap on the work of adhesion and any interface energy therefore mix the two, and may be biased where the strain changes the film's area by over 5%, as it does in this cell. The size of that bias wasn't calculated.", "work_of_adhesion_J_per_m2": 0.58, "work_to_part_J_per_m2": 0.58, "work_to_part_before_sides_relax_J_per_m2": 0.69, "work_to_part_by_PET_MAD_J_per_m2": 0.37, "given_back_as_sides_relax_J_per_m2": {"film": 0.04, "ceramic": 0.07}, "contact_angle_degrees": 76, "metal_surface_energy_J_per_m2": 0.47, "ceramic_surface_energy_mean_of_both_faces_J_per_m2": 1.52, "first_layer_above_highest_ceramic_atom_angstrom": 2.56, "first_layer_to_nearest_ceramic_atom": {"Pb–O": {"least_angstrom": 2.45, "mean_angstrom": 3.21, "film_atoms": 14, "film_atoms_near_the_least": 4, "near_means_within_angstrom": 0.35}, "Pb–La": {"least_angstrom": 3.7, "mean_angstrom": 3.84, "film_atoms": 14, "film_atoms_near_the_least": 13, "near_means_within_angstrom": 0.35}, "Pb–Sc": {"least_angstrom": 3.73, "mean_angstrom": 3.97, "film_atoms": 14, "film_atoms_near_the_least": 9, "near_means_within_angstrom": 0.35}}, "in_the_top_angstrom_of_a_cell_of_the_bare_face": "3 O, 2 La and 2 Sc", "area_angstrom2": 139.9, "film_principal_strains": [-0.0125, -0.0481], "angle_as_laid_between_film_shortest_in_plane_bond_and_face_shortest_repeat_degrees": 30.9, "k_mesh": [5, 1, 1], "electron_barrier_with_HSE06_edges_eV": 2.41, "ceramic_HSE06_gap_on_its_mesh_eV": 5.86, "barrier_range_over_the_middle_atoms_eV": 0.47, "barrier_definition": "The bulk's HSE06 conduction edge, lined up on the electrostatic potential at the slab's middle atoms, less the slab's r²SCAN+rVV10 Fermi level. The range is the span of those atoms' line-ups. That span is between single sites of a thin, relaxed slab, and isn't the mean's error. In 173 test designs the innermost atoms alone moved the mean by at most about 0.25 eV.", "bulk_HSE06_and_r2SCAN_edges_seconds_on_16_CPUs": 309, "crystals": ["LaScO₃ is indexed in Pnma, with a = 5.776 Å, b = 8.071 Å, c = 5.665 Å, as DFT relaxed it. It started from the Crystallography Open Database's entry 1532823, which PET-MAD relaxed first."], "structure_relaxed_by_PET_MAD": {"cell_angstrom": [[5.776, 0.0, 0.0], [0.0, 24.214, 0.0], [0.0, 0.0, 32.834]], "elements": ["O", "O", "O", "O", "O", "O", "O", "O", "O", "La", "La", "La", "Sc", "Sc", "Sc", "Sc", "Sc", "Sc", "La", "La", "La", "O", "O", "O", "O", "O", "O", "O", "O", "O", "O", "O", "O", "O", "O", "O", "O", "O", "O", "La", "La", "La", "Sc", "Sc", "Sc", "Sc", "Sc", "Sc", "La", "La", "La", "O", "O", "O", "O", "O", "O", "O", "O", "O", "O", "O", "O", "O", "O", "O", "O", "O", "O", "La", "La", "La", "Sc", "Sc", "Sc", "Sc", "Sc", "Sc", "La", "La", "La", "O", "O", "O", "O", "O", "O", "O", "O", "O", "O", "O", "O", "O", "O", "O", "O", "O", "O", "La", "La", "La", "Sc", "Sc", "Sc", "Sc", "Sc", "Sc", "La", "La", "La", "O", "O", "O", "O", "O", "O", "O", "O", "O", "Pb", "Pb", "Pb", "Pb", "Pb", "Pb", "Pb", "Pb", "Pb", "Pb", "Pb", "Pb", "Pb", "Pb", "Pb", "Pb", "Pb", "Pb", "Pb", "Pb", "Pb", "Pb", "Pb", "Pb", "Pb", "Pb", "Pb", "Pb", "Pb", "Pb", "Pb", "Pb", "Pb", "Pb", "Pb", "Pb", "Pb", "Pb", "Pb", "Pb", "Pb", "Pb", "Pb", "Pb", "Pb", "Pb", "Pb", "Pb", "Pb", "Pb", "Pb", "Pb", "Pb", "Pb", "Pb", "Pb"], "positions_angstrom": [[3.713, 4.114, 5.5], [3.713, 12.186, 5.5], [3.713, 20.257, 5.5], [3.713, 8.003, 5.502], [3.713, 16.075, 5.502], [3.713, 24.146, 5.502], [0.271, 2.022, 5.806], [0.271, 10.094, 5.806], [0.271, 18.165, 5.806], [2.697, 6.058, 6.321], [2.697, 14.129, 6.321], [2.697, 22.2, 6.321], [5.529, 0.083, 6.372], [5.529, 8.155, 6.372], [5.529, 16.226, 6.372], [5.529, 3.96, 6.371], [5.529, 12.032, 6.371], [5.529, 20.103, 6.371], [2.684, 2.023, 6.149], [2.684, 10.094, 6.149], [2.684, 18.166, 6.149], [0.149, 6.058, 6.53], [0.149, 14.13, 6.53], [0.149, 22.201, 6.53], [1.631, 3.757, 7.514], [1.631, 11.828, 7.514], [1.631, 19.899, 7.514], [1.63, 0.295, 7.516], [1.63, 8.366, 7.516], [1.63, 16.438, 7.516], [4.666, 3.684, 8.126], [4.666, 11.755, 8.126], [4.666, 19.826, 8.126], [4.666, 0.357, 8.128], [4.666, 8.428, 8.128], [4.666, 16.499, 8.128], [3.124, 6.056, 8.607], [3.124, 14.128, 8.607], [3.124, 22.199, 8.607], [0.253, 2.021, 9.157], [0.253, 10.093, 9.157], [0.253, 18.164, 9.157], [2.876, 24.213, 9.166], [2.876, 8.07, 9.166], [2.876, 16.142, 9.166], [2.877, 4.042, 9.165], [2.877, 12.114, 9.165], [2.877, 20.185, 9.165], [5.584, 6.056, 9.18], [5.584, 14.127, 9.18], [5.584, 22.198, 9.18], [2.703, 2.02, 9.693], [2.703, 10.092, 9.693], [2.703, 18.163, 9.693], [1.18, 4.453, 10.339], [1.18, 12.525, 10.339], [1.18, 20.596, 10.339], [1.18, 7.654, 10.339], [1.18, 15.725, 10.339], [1.18, 23.796, 10.339], [4.074, 4.458, 10.874], [4.082, 12.548, 10.875], [4.07, 20.6, 10.875], [4.074, 7.649, 10.872], [4.068, 15.723, 10.876], [4.082, 23.776, 10.875], [5.572, 2.014, 11.5], [5.569, 10.098, 11.5], [5.563, 18.163, 11.51], [2.656, 6.055, 11.981], [2.662, 14.112, 11.973], [2.664, 22.214, 11.972], [5.768, 24.226, 12.043], [5.764, 8.067, 12.048], [5.765, 16.135, 12.027], [5.764, 4.043, 12.05], [5.768, 12.101, 12.044], [5.766, 20.187, 12.024], [3.15, 2.051, 12.03], [3.149, 10.066, 12.031], [3.136, 18.164, 12.012], [0.207, 6.056, 12.622], [0.236, 14.131, 12.6], [0.236, 22.196, 12.593], [1.828, 3.732, 13.018], [1.828, 11.799, 13.04], [1.79, 19.821, 13.078], [1.833, 0.306, 13.038], [1.827, 8.382, 13.018], [1.793, 16.504, 13.075], [4.566, 3.672, 13.732], [4.613, 11.821, 13.789], [4.589, 19.891, 13.743], [4.617, 0.285, 13.795], [4.57, 8.427, 13.737], [4.59, 16.432, 13.748], [3.049, 6.055, 14.571], [3.065, 14.135, 14.566], [3.067, 22.19, 14.566], [5.497, 2.056, 15.221], [5.503, 10.057, 15.21], [5.573, 18.162, 15.075], [2.686, 0.077, 14.788], [2.638, 8.133, 14.802], [2.701, 16.212, 14.797], [2.636, 3.98, 14.804], [2.682, 12.036, 14.789], [2.704, 20.112, 14.796], [5.515, 6.06, 14.916], [5.53, 14.125, 14.869], [5.537, 22.196, 14.857], [3.071, 2.015, 15.344], [3.071, 10.097, 15.338], [3.158, 18.163, 15.346], [0.848, 4.126, 15.692], [0.909, 12.262, 15.787], [0.913, 20.262, 15.776], [0.853, 7.982, 15.692], [0.912, 16.069, 15.78], [0.912, 24.067, 15.79], [9.806, 14.723, 18.45], [6.955, 12.85, 18.14], [9.803, 18.237, 18.519], [6.91, 16.378, 18.192], [9.797, 21.746, 18.457], [6.898, 20.061, 18.183], [9.836, 25.187, 18.598], [6.928, 23.592, 18.145], [9.911, 28.626, 18.323], [7.016, 26.973, 18.579], [9.928, 32.034, 18.314], [7.048, 30.346, 18.385], [9.863, 35.516, 18.538], [7.047, 33.713, 18.575], [6.024, 14.828, 21.362], [8.926, 13.135, 21.29], [6.036, 18.273, 21.363], [8.936, 16.562, 21.358], [6.03, 21.72, 21.357], [8.941, 20.006, 21.341], [6.044, 25.17, 21.404], [8.934, 23.426, 21.325], [6.014, 28.662, 21.301], [8.938, 26.926, 21.425], [6.004, 32.103, 21.304], [8.92, 30.392, 21.212], [6.029, 35.595, 21.377], [8.926, 33.864, 21.408], [8.166, 14.833, 24.474], [5.278, 13.103, 24.474], [8.166, 18.292, 24.474], [5.278, 16.562, 24.474], [8.166, 21.751, 24.474], [5.278, 20.021, 24.474], [8.166, 25.21, 24.474], [5.278, 23.48, 24.474], [8.166, 28.669, 24.474], [5.278, 26.94, 24.474], [8.166, 32.128, 24.474], [5.278, 30.399, 24.474], [8.166, 35.588, 24.474], [5.278, 33.858, 24.474], [10.091, 14.833, 27.334], [7.203, 13.103, 27.334], [10.091, 18.292, 27.334], [7.203, 16.562, 27.334], [10.091, 21.751, 27.334], [7.203, 20.021, 27.334], [10.091, 25.21, 27.334], [7.203, 23.48, 27.334], [10.091, 28.669, 27.334], [7.203, 26.94, 27.334], [10.091, 32.128, 27.334], [7.203, 30.399, 27.334], [10.091, 35.588, 27.334], [7.203, 33.858, 27.334]]}, "structure_relaxed_by_DFT": {"cell_angstrom": [[5.776, 0.0, 0.0], [0.0, 24.214, 0.0], [0.0, 0.0, 32.834]], "elements": ["O", "O", "O", "O", "O", "O", "O", "O", "O", "La", "La", "La", "Sc", "Sc", "Sc", "Sc", "Sc", "Sc", "La", "La", "La", "O", "O", "O", "O", "O", "O", "O", "O", "O", "O", "O", "O", "O", "O", "O", "O", "O", "O", "La", "La", "La", "Sc", "Sc", "Sc", "Sc", "Sc", "Sc", "La", "La", "La", "O", "O", "O", "O", "O", "O", "O", "O", "O", "O", "O", "O", "O", "O", "O", "O", "O", "O", "La", "La", "La", "Sc", "Sc", "Sc", "Sc", "Sc", "Sc", "La", "La", "La", "O", "O", "O", "O", "O", "O", "O", "O", "O", "O", "O", "O", "O", "O", "O", "O", "O", "O", "La", "La", "La", "Sc", "Sc", "Sc", "Sc", "Sc", "Sc", "La", "La", "La", "O", "O", "O", "O", "O", "O", "O", "O", "O", "Pb", "Pb", "Pb", "Pb", "Pb", "Pb", "Pb", "Pb", "Pb", "Pb", "Pb", "Pb", "Pb", "Pb", "Pb", "Pb", "Pb", "Pb", "Pb", "Pb", "Pb", "Pb", "Pb", "Pb", "Pb", "Pb", "Pb", "Pb", "Pb", "Pb", "Pb", "Pb", "Pb", "Pb", "Pb", "Pb", "Pb", "Pb", "Pb", "Pb", "Pb", "Pb", "Pb", "Pb", "Pb", "Pb", "Pb", "Pb", "Pb", "Pb", "Pb", "Pb", "Pb", "Pb", "Pb", "Pb"], "positions_angstrom": [[3.713, 4.114, 5.5], [3.713, 12.186, 5.5], [3.713, 20.257, 5.5], [3.713, 8.003, 5.502], [3.713, 16.075, 5.502], [3.713, 24.146, 5.502], [0.271, 2.022, 5.806], [0.271, 10.094, 5.806], [0.271, 18.165, 5.806], [2.697, 6.058, 6.321], [2.697, 14.129, 6.321], [2.697, 22.2, 6.321], [5.529, 0.083, 6.372], [5.529, 8.155, 6.372], [5.529, 16.226, 6.372], [5.529, 3.96, 6.371], [5.529, 12.032, 6.371], [5.529, 20.103, 6.371], [2.684, 2.023, 6.149], [2.684, 10.094, 6.149], [2.684, 18.166, 6.149], [0.149, 6.058, 6.53], [0.149, 14.13, 6.53], [0.149, 22.201, 6.53], [1.631, 3.757, 7.514], [1.631, 11.828, 7.514], [1.631, 19.899, 7.514], [1.63, 0.295, 7.516], [1.63, 8.366, 7.516], [1.63, 16.438, 7.516], [4.666, 3.684, 8.126], [4.666, 11.755, 8.126], [4.666, 19.826, 8.126], [4.666, 0.357, 8.128], [4.666, 8.428, 8.128], [4.666, 16.499, 8.128], [3.124, 6.056, 8.607], [3.124, 14.128, 8.607], [3.124, 22.199, 8.607], [0.253, 2.021, 9.157], [0.253, 10.093, 9.157], [0.253, 18.164, 9.157], [2.876, 24.213, 9.166], [2.876, 8.07, 9.166], [2.876, 16.142, 9.166], [2.877, 4.042, 9.165], [2.877, 12.114, 9.165], [2.877, 20.185, 9.165], [5.584, 6.056, 9.18], [5.584, 14.127, 9.18], [5.584, 22.198, 9.18], [2.703, 2.02, 9.693], [2.703, 10.092, 9.693], [2.703, 18.163, 9.693], [1.18, 4.453, 10.339], [1.18, 12.525, 10.339], [1.18, 20.596, 10.339], [1.18, 7.654, 10.339], [1.18, 15.725, 10.339], [1.18, 23.796, 10.339], [4.078, 4.469, 10.852], [4.083, 12.554, 10.854], [4.074, 20.608, 10.854], [4.079, 7.643, 10.853], [4.073, 15.72, 10.856], [4.083, 23.774, 10.855], [5.585, 2.017, 11.509], [5.585, 10.096, 11.509], [5.582, 18.164, 11.52], [2.673, 6.058, 11.998], [2.679, 14.114, 11.992], [2.68, 22.212, 11.991], [5.77, 24.22, 12.03], [5.766, 8.064, 12.037], [5.768, 16.131, 12.016], [5.766, 4.051, 12.035], [5.77, 12.106, 12.033], [5.768, 20.195, 12.015], [3.142, 2.046, 12.054], [3.143, 10.071, 12.057], [3.132, 18.162, 12.038], [0.198, 6.057, 12.598], [0.221, 14.13, 12.577], [0.223, 22.198, 12.575], [1.811, 3.726, 13.027], [1.812, 11.799, 13.044], [1.782, 19.829, 13.073], [1.811, 0.318, 13.044], [1.814, 8.384, 13.022], [1.782, 16.499, 13.072], [4.552, 3.72, 13.706], [4.59, 11.843, 13.748], [4.573, 19.921, 13.712], [4.591, 0.269, 13.746], [4.553, 8.397, 13.708], [4.572, 16.411, 13.712], [3.025, 6.057, 14.561], [3.042, 14.136, 14.552], [3.043, 22.195, 14.55], [5.539, 2.048, 15.125], [5.533, 10.07, 15.136], [5.606, 18.164, 15.002], [2.687, 0.068, 14.789], [2.645, 8.128, 14.807], [2.702, 16.206, 14.796], [2.648, 3.988, 14.807], [2.681, 12.049, 14.795], [2.705, 20.123, 14.794], [5.525, 6.058, 14.893], [5.537, 14.133, 14.847], [5.541, 22.198, 14.844], [3.07, 2.019, 15.271], [3.062, 10.096, 15.271], [3.144, 18.165, 15.269], [0.844, 4.115, 15.673], [0.897, 12.268, 15.755], [0.899, 20.255, 15.741], [0.841, 7.994, 15.668], [0.897, 16.085, 15.742], [0.9, 24.072, 15.753], [9.81, 14.773, 18.363], [6.983, 12.928, 18.139], [9.759, 18.25, 18.376], [6.908, 16.436, 18.172], [9.8, 21.722, 18.36], [6.9, 20.029, 18.166], [9.866, 25.179, 18.428], [6.965, 23.542, 18.137], [9.939, 28.644, 18.327], [7.061, 26.946, 18.438], [9.946, 32.069, 18.322], [7.078, 30.366, 18.366], [9.879, 35.538, 18.416], [7.075, 33.77, 18.464], [6.056, 14.799, 21.295], [8.964, 13.089, 21.142], [6.027, 18.254, 21.311], [8.934, 16.528, 21.129], [6.052, 21.711, 21.312], [8.935, 19.978, 21.139], [6.075, 25.174, 21.231], [8.958, 23.416, 21.15], [6.075, 28.638, 21.191], [8.975, 26.884, 21.206], [6.081, 32.081, 21.194], [8.996, 30.362, 21.061], [6.085, 35.553, 21.221], [8.989, 33.844, 21.203], [8.093, 14.803, 24.214], [5.205, 13.073, 24.214], [8.093, 18.262, 24.214], [5.205, 16.533, 24.214], [8.093, 21.721, 24.214], [5.205, 19.992, 24.214], [8.093, 25.18, 24.214], [5.205, 23.451, 24.214], [8.093, 28.64, 24.214], [5.205, 26.91, 24.214], [8.093, 32.099, 24.214], [5.205, 30.369, 24.214], [8.093, 35.558, 24.214], [5.205, 33.828, 24.214], [10.018, 14.803, 27.074], [7.13, 13.074, 27.074], [10.018, 18.262, 27.074], [7.13, 16.533, 27.074], [10.018, 21.721, 27.074], [7.13, 19.992, 27.074], [10.018, 25.18, 27.074], [7.13, 23.451, 27.074], [10.018, 28.64, 27.074], [7.13, 26.91, 27.074], [10.018, 32.099, 27.074], [7.13, 30.369, 27.074], [10.018, 35.558, 27.074], [7.13, 33.828, 27.074]]}, "run_times": ["search of a film's placings with PET-MAD (176 atoms): 123 s on 16 vCPUs (AMD EPYC).", "r²SCAN+rVV10 relaxation of a slab, 5 runs (56 to 176 atoms): 93 to 1,156 s each on 16 vCPUs (AMD EPYC, Intel Xeon).", "r²SCAN+rVV10 levels of a slab (176 atoms): 158 s on 16 vCPUs (AMD EPYC)."]}